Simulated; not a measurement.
{"formula": "Rb2ClF6", "space_group": "I4/mmm", "property": "effective masses", "method": {"name": "r²SCAN without spin–orbit coupling or phonons, as the bare bands' conductivity masses, averaged over each edge's carriers at 300 K", "program": "The DFT code and BoltzTraP2 26.3.1"}, "notes": ["A carrier's mass is the harmonic mean over directions.", "The distance to the next band is the least at one k-point, among the states within 0.1 eV of the edge.", "The moments are held in their order, which a real crystal may have lost at 300 K. Another order, even of nearly the same energy, can halve or double a heavy mass.", "Values are capped at 50 mₑ. A heavier mass is only rough, and the interpolation's noise can make it far too light.", "The remaining notes are on the crystal's structure and ground state.", "r²SCAN can choose the wrong magnetic order, or give one to a crystal that really has none."], "caution": "Some of these results are doubtful; see the notes after them.", "values": {"electron_mass_mₑ": "over 50", "electron_masses_by_direction_mₑ": {"in the ab plane": "over 50", "along c": 24}, "electron_density_of_states_mass_mₑ": 22, "effective_density_of_conduction_states_at_300_K_per_cm3": 2.6e+21, "distance_to_the_next_conduction_band_of_its_spin_eV": 2.26, "hole_mass_mₑ": "over 50", "hole_masses_by_direction_mₑ": {"in the ab plane": "over 50", "along c": "over 50"}, "hole_density_of_states_mass_mₑ": 31, "effective_density_of_valence_states_at_300_K_per_cm3": 4.3e+21, "distance_to_the_next_valence_band_of_its_spin_eV": 0.22}, "structure": {"cell": {"a": 5.73, "c": 9.629}, "sites": [["Rb", "4d", 0, 0.5, 0.25], ["Cl", "2a", 0, 0, 0], ["F", "4e", 0, 0, 0.242], ["F", "8h", 0.2212, 0.2212, 0]], "relaxed_in": "r²SCAN", "starting_structure": "a calculated one from the Alexandria database"}, "ground_state": {"method": "r²SCAN", "program": "dft", "energy_above_hull_meV_per_atom": 32, "magnetic_order": "antiferromagnetic", "kind_of_order_is_decided_in_this_method": false}, "notes_on_the_results": {"notes": ["Electrons: 230 mₑ in the ab plane and 24.2 along c, with a harmonic mean of 60. Their density-of-states mass, with all bands and valleys, is 22.2 mₑ. At the edge's own wavevector, the next band of its spin lies 2.30 eV higher. Among the states within 0.1 eV of the edge, that vertical distance falls to about 2.26 eV.", "Holes: 750 mₑ in the ab plane and 110 along c, with a harmonic mean of 260. Their density-of-states mass, with all bands and valleys, is 30.8 mₑ. At the edge's own wavevector, the next band of its spin lies 0.29 eV lower. Among the states within 0.1 eV of the edge, that vertical distance falls to about 0.22 eV.", "The magnetic cell is twice as large as the crystal's primitive cell. That folds the bands, so the next band can be the same one, brought from another wavevector.", "The remaining notes are on the crystal's structure and ground state.", "The magnetic order is undecided, since the lowest states are too close to rank with confidence.", "The gap depends on the order: in r²SCAN and on the same k-points, another state, with a net moment of 1.0 μB per formula unit, has a gap that is 0.19 eV narrower.", "Where a spin is spread over several atoms, as here, the gap in r²SCAN was typically about half of HSE06's in our tests."], "on_the_method": {"known_error": "We have no test on magnets or on bands as narrow as its electrons' and holes', whose masses depend strongly on the functional, and whose real carriers often hop as small polarons."}}, "run_times": {"this_property": ["r²SCAN single point with band energies, 4 runs (18 atoms, 128 k-points, spin-polarised): from 15 s (bands at 24 k-points) to 19 s (bands at 320 k-points) on 16 vCPUs, summing to 70 s.", "BoltzTraP2, band interpolation and Boltzmann transport (18 atoms, 6 bands, 36 irreducible k-points): 5 s on 4 vCPUs (Intel Xeon).", "Together these used 19 vCPU-minutes."]}}